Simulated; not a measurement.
{"formula": "BiCu3Mn4O12", "space_group": "Im-3", "property": "relaxed structure and formation energy", "method": {"name": "r²SCAN+U (U = 1.7 eV on Mn)", "program": "dft", "known_error": "On oxides and halides with a U in our tests, it missed measured formation enthalpies by 0.03 eV per atom and volumes by 1% on average. Its competing phases and elements may have used any of our builds. Put on one zero, their energies agreed within 0.13 meV per atom in nine of ten, but about one magnetic run in fifty ended in another state."}, "notes": ["A learned potential took the relaxation's first steps, and DFT finished it. No distortion of lower symmetry was looked for, except any that an order of spins or orbitals brings, so the crystal may be unstable against one.", "The values with spin–orbit coupling rest on a further run, with no atom moved and the spins started along c. All the others leave it out. In our tests on four compounds of Pb, formation energies lay 0.12 eV per atom below measured enthalpies on average without the coupling, and 0.03 below with it.", "The hull is built from a list of measured and predicted phases of these elements, in the same method. Most of those were relaxed by a learned potential and then loosely by DFT, which in a few left the potential's cell as it was.", "The energies of the metals with a U, and of O₂, F₂ and Cl₂, each have a shift that is fitted to measured formation enthalpies.", "The states at the Fermi level are averaged over about 0.1 eV.", "The formation energy is relative to rhombohedral Bi, fcc Cu, Mn's fitted energy and O₂'s fitted energy.", "Our list of phases has no other structure of this formula, so none was compared.", "The relaxed crystal is itself among the listed phases, one from the Materials Project.", "r²SCAN binds monovalent Cu in oxides too weakly against divalent Cu and the metal, by about 0.1 eV for each Cu atom in our test against measurement. So it makes Cu₂O unstable against CuO and Cu, though the real one is stable.", "r²SCAN+U can choose the wrong magnetic order, or give one to a crystal that really has none."], "caution": "Some of these results are doubtful; see the notes after them.", "structure": {"cell": {"a": 7.3}, "sites": [["Bi", "2a", 0, 0, 0], ["Cu", "6b", 0, 0.5, 0.5], ["Mn", "8c", 0.25, 0.25, 0.25], ["O", "24g", 0, 0.1801, 0.3022]], "relaxed_in": "r²SCAN+U (U = 1.7 eV on Mn)", "before_relaxation": {"source": "a calculated one from the Materials Project", "space_group": "Im-3", "cell": {"a": 7.478}, "sites": [["Bi", "2a", 0, 0, 0], ["Cu", "6b", 0, 0.5, 0.5], ["Mn", "8c", 0.25, 0.25, 0.25], ["O", "24g", 0, 0.1703, 0.3093]]}}, "values": {"formation_energy_eV_per_atom": -1.507, "energy_above_hull_meV_per_atom": 23, "band_gap_eV": 0.0, "states_at_fermi_level_per_eV_per_atom": 0.16, "unenhanced_sommerfeld_coefficient_mJ_per_K2_per_mol_of_atoms": 0.39, "density_g_per_cm3": 6.93, "volume_Å3_per_atom": 9.73, "magnetic_order": "ferrimagnetic", "kind_of_order_is_decided_in_this_method": true, "net_moment_μB_per_formula_unit": 10.0, "formation_energy_with_spin_orbit_eV_per_atom": -1.48, "band_gap_with_spin_orbit_eV": 0.0, "states_at_fermi_level_with_spin_orbit_per_eV_per_atom": 0.16, "dimensions_of_bonding": 3, "is_polar": false, "nearest_neighbours_Å": {"Mn–O": 1.93, "Cu–O": 1.95, "Bi–O": 2.57}, "neighbours": {"Bi": "12 O at 2.57 Å [BiO₁₂ icosahedron]", "Cu": "8 O (4 at 1.95 and 4 at 2.75 Å) [CuO₄ square, angles 85 to 95°; 4 more O at 3.21 Å]", "Mn": "6 O at 1.93 Å [MnO₆ octahedron]", "O": "2 Mn at 1.93 Å, 2 Cu at 1.95 and 2.75 Å and 1 Bi at 2.57 Å"}, "shortest_distances_of_other_pairs_Å": {"Bi–Mn": 3.16, "Cu–Mn": 3.16, "Bi–Cu": 3.65, "Cu–Cu": 3.65, "Mn–Mn": 3.65}, "lowest_mixture_of_other_formulas": [{"formula": "BiMn2O5", "space_group": "Pbam", "share_of_atoms": 0.4, "formation_energy_eV_per_atom": -1.814, "structure_is_from": "the Materials Project"}, {"formula": "CuO", "space_group": "C2/c", "share_of_atoms": 0.3, "formation_energy_eV_per_atom": -0.845, "structure_is_from": "the Materials Project"}, {"formula": "MnO2", "space_group": "P4_2/mnm", "share_of_atoms": 0.3, "formation_energy_eV_per_atom": -1.836, "structure_is_from": "the Materials Project"}], "energy_above_that_mixture_meV_per_atom": 23}, "notes_on_the_results": {"notes": ["Through its 12 O, Bi shares faces with 8 Mn, edges with 6 Cu, and corners with 12 Cu. Through its 8 O, Cu shares edges with 2 Bi, 4 Cu and 8 Mn, and corners with 4 Bi. Through its 6 O, Mn shares faces with 2 Bi, edges with 6 Cu, and corners with 6 Mn (Mn–O–Mn 142°).", "Occupations of the d shells' natural orbitals, out of 1 for each spin, with U = 1.7 eV on Mn: Mn, majority 1.00, 0.99 × 2, 0.57 × 2 and minority 0.26 × 2, 0.12, 0.11 × 2.", "The electrons with a U may settle in several states, and this is the lowest that a search found in this cell.", "The crystal comes out as a metal with its U, which suits insulators: a U favours moments, and an order of charges or orbitals that would open a gap can be missed."]}, "run_times": {"relaxation_and_ground_state": ["The learned potential PET-OMat, first guess at the structure, which DFT may not use (20 atoms): 11 s on 4 vCPUs (Intel Xeon).", "r²SCAN+U single point, 16 runs (20 atoms, spin-polarised): from 8 s (3×3×3 k-mesh, light settings) to 38 s (4×4×4 k-mesh) on 4 vCPUs (AMD EPYC), summing to 4.6 min.", "r²SCAN+U single point, 14 runs (spin-polarised): from 8 s (20 atoms, 5×5×5 k-mesh, light settings) to 31 s (40 atoms, 64 k-points, light settings) on 16 vCPUs (AMD EPYC), summing to 3.7 min.", "r²SCAN+U search for the lowest filling of the orbitals, 2 runs (20 atoms, 3×3×3 k-mesh, spin-polarised, light settings): 11 s to 2.6 min each on 4 vCPUs (AMD EPYC).", "r²SCAN+U relaxation, 2 runs (20 atoms, 6×6×6 k-mesh, spin-polarised): 16 s (7 steps) and 18 s (6 steps) on 16 vCPUs (AMD EPYC).", "r²SCAN+U single point with band energies, 3 runs (20 atoms, 8×8×8 k-mesh, spin-polarised): from 15 s (bands at 14 k-points) to 21 s (bands at 90 k-points) on 16 vCPUs (AMD EPYC), summing to 51 s.", "r²SCAN+U single point with density of states (20 atoms, 5×5×5 k-mesh, 10×10×10 k-mesh for the density of states, spin-polarised): 14 s on 16 vCPUs (AMD EPYC).", "r²SCAN+U+SOC single point with density of states (20 atoms, 5×5×5 k-mesh, 10×10×10 k-mesh for the density of states): 86 s on 16 vCPUs (AMD EPYC).", "Together these used 2.3 vCPU-hours."]}}